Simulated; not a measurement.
{"formula": "MgPt6Sb", "space_group": "P4/mmm", "property": "relaxed structure and formation energy", "method": {"name": "r²SCAN", "program": "our DFT code", "known_error": "On alloys and other crystals with few anions or none in our tests, it missed measured formation enthalpies by 0.05 eV per atom and volumes by 1.5% on average. Its competing phases and elements may have used any of our builds. Put on one zero, their energies agreed within 0.13 meV per atom in nine of ten, but about one magnetic run in fifty ended in another state."}, "notes": ["A learned potential took the relaxation's first steps, and DFT finished it. No distortion of lower symmetry was looked for, except any that an order of spins or orbitals brings, so the crystal may be unstable against one.", "The values with spin–orbit coupling rest on a further run, with no atom moved. All the others leave it out. In our tests on six compounds, our DFT code and VASP differed by 0.01 eV per atom on average in the coupling's effect on the formation energy.", "The hull is built from a list of measured and predicted phases of these elements, in the same method. Most of those were relaxed by a learned potential and then loosely by DFT, which in a few left the potential's cell as it was.", "In our tests the cohesive energies of 22 transition metals missed by 0.4 eV per atom on average, and a compound carries its elements' errors in proportion.", "The states at the Fermi level are averaged over about 0.1 eV.", "A label such as Pt1 counts that element's sites, in the structure's order.", "The formation energy is relative to hcp Mg, fcc Pt and rhombohedral Sb."], "structure": {"cell": {"a": 3.974, "c": 8.018}, "sites": [["Mg", "1a", 0, 0, 0], ["Pt", "1c", 0.5, 0.5, 0], ["Pt", "1d", 0.5, 0.5, 0.5], ["Pt", "4i", 0, 0.5, 0.2426], ["Sb", "1b", 0, 0, 0.5]], "relaxed_in": "r²SCAN", "before_relaxation": {"source": "a calculated one from the Alexandria database", "space_group": "P4/mmm", "cell": {"a": 4.006, "c": 8.086}, "sites": [["Mg", "1a", 0, 0, 0], ["Pt", "1c", 0.5, 0.5, 0], ["Pt", "1d", 0.5, 0.5, 0.5], ["Pt", "4i", 0, 0.5, 0.2423], ["Sb", "1b", 0, 0, 0.5]]}}, "values": {"formation_energy_eV_per_atom": -0.442, "energy_above_hull_meV_per_atom": 28, "cohesive_energy_eV_per_atom": 5.23, "band_gap_eV": 0.0, "states_at_fermi_level_per_eV_per_atom": 0.51, "unenhanced_sommerfeld_coefficient_mJ_per_K2_per_mol_of_atoms": 1.2, "density_g_per_cm3": 17.27, "volume_Å3_per_atom": 15.83, "magnetic_order": "none", "formation_energy_with_spin_orbit_eV_per_atom": -0.409, "band_gap_with_spin_orbit_eV": 0.0, "states_at_fermi_level_with_spin_orbit_per_eV_per_atom": 0.45, "dimensions_of_bonding": 3, "is_polar": false, "nearest_neighbours_Å": {"Mg–Pt": 2.78, "Pt–Pt": 2.78, "Pt–Sb": 2.81}, "neighbours": {"Mg": "12 Pt (8 at 2.78 and 4 at 2.81 Å) [cuboctahedron]", "Pt1": "8 Pt at 2.78 Å and 4 Mg at 2.81 Å [cuboctahedron]", "Pt2": "4 Sb at 2.81 Å and 8 Pt at 2.86 Å [cuboctahedron]", "Pt3": "2 Mg at 2.78 Å, 8 Pt (2 at 2.78, 4 at 2.81 and 2 at 2.86 Å) and 2 Sb at 2.86 Å [cuboctahedron]", "Sb": "12 Pt (4 at 2.81 and 8 at 2.86 Å) [cuboctahedron]"}, "shortest_distances_of_other_pairs_Å": {"Mg–Mg": 3.97, "Sb–Sb": 3.97}, "lowest_mixture_of_other_formulas": [{"formula": "MgPt5Sb", "space_group": "P4/mmm", "share_of_atoms": 0.681, "formation_energy_eV_per_atom": -0.535, "structure_is_by_analogy": true}, {"formula": "MgPt7", "space_group": "Fm-3m", "share_of_atoms": 0.222, "formation_energy_eV_per_atom": -0.348, "structure_is_from": "the Materials Project"}, {"formula": "Pt5Sb2", "space_group": "Cmcm", "share_of_atoms": 0.097, "formation_energy_eV_per_atom": -0.302, "structure_is_by_analogy": true}], "energy_above_that_mixture_meV_per_atom": 28}, "notes_on_the_results": {"notes": ["The relaxed crystal is itself among the listed phases, one from Alexandria.", "No lower state came from starting with parallel or opposed spins."]}, "run_times": {"relaxation_and_ground_state": ["The learned potential PET-MAD, first guess at the structure, which DFT may not use (8 atoms): 13 s on 4 vCPUs (Intel Xeon).", "Our DFT code, r²SCAN single point, 11 runs (8 atoms): from 11 s (294 k-points, light settings) to 27 s (294 k-points, spin-polarised, light settings) on 4 vCPUs (Intel Xeon), summing to 3.3 min.", "Our DFT code, r²SCAN single point (16 atoms, 196 k-points, spin-polarised, light settings): 10 s on 16 vCPUs (Intel Xeon).", "Our DFT code, r²SCAN relaxation (8 atoms, 294 k-points, 5 steps): 15 s on 4 vCPUs (Intel Xeon).", "Our DFT code, r²SCAN single point with band energies (8 atoms, 384 k-points, bands at 164 k-points): 26 s on 4 vCPUs (Intel Xeon).", "Our DFT code, r²SCAN single point with density of states (8 atoms, 144 k-points, 1,152-point k-mesh for the density of states): 22 s on 4 vCPUs (Intel Xeon).", "Our DFT code, r²SCAN+SOC single point with density of states (8 atoms, 144 k-points, 1,152-point k-mesh for the density of states): 49 s on 16 vCPUs (Intel Xeon).", "Together these used 34 vCPU-minutes."]}}